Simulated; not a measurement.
{"formula": "Hf2Ga3", "space_group": "Fdd2", "property": "dilute substitutional solute", "of": {"solute": "Zn"}, "method": {"name": "r²SCAN supercell, relaxed in a fixed cell and corrected for its strain", "program": "dft", "known_error": "In pure non-magnetic metals, plain r²SCAN missed 22 measured heats of solution by 0.13 eV on average and up to 0.5, 32 changes of volume by 0.6 Å³ and up to 3.8, with transition metals' the worst, and 18 bindings with a vacancy by 0.07 eV and up to 0.2, and all three heats at saturation were 0.3 to 0.7 eV too high; no compound was checked."}, "notes": ["One atom of Zn took the place of one of Ga or Hf in a supercell of 60 atoms that repeats every 9.4 Å, and the atoms were relaxed in the fixed cell. Each of three unlike sites was calculated.", "An element's sites are numbered in the order in which the structure lists them.", "The values leave out spin–orbit coupling."], "values": {"replaces": "Ga", "site": ["Ga", "8a", 0, 0, 0.1327], "heat_of_solution_from_its_element_eV": -0.02, "chemical_potential_of_the_replaced_atom_for_that_heat_from_its_element_eV": -0.39, "heat_of_solution_at_saturation_eV": 0.16, "change_of_volume_Å3_per_solute_atom": -0.5}, "structure": {"cell": {"a": 9.363, "b": 13.62, "c": 5.449}, "sites": [["Hf", "16b", 0.0689, 0.1977, 0], ["Ga", "8a", 0, 0, 0.1327], ["Ga", "16b", 0.0699, 0.1155, 0.5102]], "relaxed_in": "r²SCAN", "starting_structure": "a measured one from the Crystallography Open Database"}, "ground_state": {"method": "r²SCAN", "program": "dft", "energy_above_hull_meV_per_atom": 0, "magnetic_order": "none"}, "notes_on_the_results": {"notes": ["Its heat of solution on Ga1 is −0.02 eV, counted from hcp Zn (space group P6_3/mmc). That is for the growth of the host that favours the solute most, with a chemical potential, counted from the element at 0 K, of −0.39 eV for Ga, in equilibrium with solid HfGa (structure by analogy). The heat would be 0.11 eV on Ga2 and 1.36 eV on Hf, in the growth that favours each. So those differences needn't be site preferences. The Zn prefers the site of Ga1 to that of Hf by 1.66 eV where the host is grown poorest in Ga, and the site of Ga1 to that of Hf by 1.20 eV where it is poorest in Hf. At saturation the heat on Ga1 is 0.16 eV, with chemical potentials, counted from the elements at 0 K, of −0.18 eV for Zn and −0.39 eV for Ga, in equilibrium with solid HfGa (structure by analogy) and solid Hf₂Zn₃Ga₃ (structure by analogy). That heat depends on how stable solid HfGa and solid Hf₂Zn₃Ga₃ really are, for which only a predicted structure was used. The higher the heat at saturation, the less dissolves.", "With the Zn on Ga1, relaxing moves the nearest atoms: 4 Ga by 0.03 Å inwards on average; 4 Hf by under 0.01 Å on average. The Zn ends 0.07 Å off the site, and as nearest neighbours has 4 Ga at 2.53 to 2.60 Å and 4 Hf at 2.82 to 2.89 Å. By the cell's stress and the host's bulk modulus, each atom of Zn would shrink the crystal by 0.5 Å³, or 3% of a mean atom's volume. This state has no moments, and no run started with one on the solute.", "On Ga2 the Zn would change the volume by −0.5 Å³, and has 4 Ga at 2.55 to 2.69 Å and 6 Hf at 2.82 to 3.00 Å. On Hf it would change the volume by −1.1 Å³, and has 9 Ga at 2.68 to 3.20 Å and 4 Hf at 3.03 to 3.56 Å.", "No site between the atoms was calculated. Each cell was relaxed again after the Zn had been pushed 0.3 Å off its place, so that no symmetry could hold it. That gained no more than 0.02 eV. A lower form may still have been missed. Zero-point motion and the entropy of vibrations are left out."]}, "run_times": {"this_property": ["Choice of a supercell: 3 s on 16 vCPUs (AMD EPYC).", "r²SCAN single point, 6 runs: from 14 s (10 atoms, 864 k-points) to 7.0 min (60 atoms, 144 k-points) on 16 vCPUs (AMD EPYC), summing to 17 min.", "r²SCAN relaxation in a fixed cell, 9 runs (60 atoms, 3×3×3 k-mesh): from 99 s to 2.8 min (both of those: 4 steps) on 16 vCPUs (AMD EPYC), summing to 20 min.", "Together these used 9.9 vCPU-hours.", "Its runs, timed or not, include those on the perfect crystal, but not any shared ones behind its elements' energies and its competing phases."]}}